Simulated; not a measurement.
{"formula": "CaTi4Ir5", "space_group": "P4/mmm", "property": "orbital make-up of the electronic states", "method": {"name": "r²SCAN, with Löwdin's projections of the states", "program": "our DFT code", "known_error": "In our tests on 61 crystals, our DFT code and VASP agreed within 0.05 eV on a centre and 1 point on a share nine times in ten, but another choice of orbitals often changes a share by 10 to 60% of itself, and typically moves a centre by 0.1 eV, or by 0.3 for an early metal's d and 0.7 for a metal's p."}, "notes": ["Our DFT code projects the states on free atoms' orbitals, made orthogonal by Löwdin's method, and our own script averages over energy, so counts and shares are approximate.", "A shell's centre is the mean energy of the middle 80% of its filled states, over all its element's atoms, and its marks are the means around their 10% and 90% points. Its count includes its share of the bonds, so a formally empty shell has one too.", "Energies are from the Fermi level, and states are counted down to −12 eV, or −17 for Ti 3d. A shell may have gaps between its marks, so its centre is a mean and needn't be a level. Weight in a distant band can pull a mark far out, and the centre too.", "Densities of states are of both spins, and are converged to about 5%, except beside narrow peaks and in dips. Those at the Fermi level are averaged over about 0.1 eV, so beside a steep edge they take in its tail.", "The rest of the states lies in shells that aren't named, such as most elements' outer s, or in no orbital, as between the atoms. Most metals' empty p shells aren't projected on, so their neighbours' counts and shares take in part of that weight.", "The empty d shell of Ca is projected on for the shares, and not for the counts.", "The d shell of Ca is wide enough to take in part of the neighbours' states, so its weight at the Fermi level can be too high.", "These states are calculated without spin–orbit coupling, which would split Ir 5d."], "values": {"filled_shells": {"Ti 3d": {"electrons_per_atom": 2.8, "centre_eV": -3.24, "lower_mark_eV": -5.5, "upper_mark_eV": -0.6}, "Ir 5d": {"electrons_per_atom": 8.0, "centre_eV": -3.57, "lower_mark_eV": -5.4, "upper_mark_eV": -1.8}}, "states_at_the_fermi_level_per_eV_per_atom": 0.67, "mean_states_per_eV_per_atom_in_ranges_from_the_fermi_level": {"−1.5 to 0 eV": 0.44, "−0.3 to 0 eV": 0.48, "0 to 0.3 eV": 0.88, "0 to 1.5 eV": 1.26}, "shares_at_the_fermi_level_percent": {"Ti 3d": 57, "Ir 5d": 25, "Ca 3d": 3, "the rest": 15}, "states_at_the_fermi_level_per_eV_per_atom_of_its_element": {"Ca 3d": 0.23, "Ti 3d": 0.96, "Ir 5d": 0.34}}, "structure": {"cell": {"a": 3.005, "c": 17.485}, "sites": [["Ca", "1a", 0, 0, 0], ["Ti", "2g", 0, 0, 0.21], ["Ti", "2g", 0, 0, 0.4037], ["Ir", "1d", 0.5, 0.5, 0.5], ["Ir", "2h", 0.5, 0.5, 0.1283], ["Ir", "2h", 0.5, 0.5, 0.3106]], "relaxed_in": "r²SCAN", "starting_structure": "a calculated one from the Alexandria database"}, "ground_state": {"method": "r²SCAN", "program": "our DFT code", "energy_above_hull_meV_per_atom": 22, "magnetic_order": "none"}, "notes_on_the_results": {"notes": ["Within 1.5 eV of the Fermi level the density of states, per eV and atom and averaged over about 0.1 eV, is highest (1.55) at +0.60 eV. Within 1.5 eV of the Fermi level it is lowest (0.31) at −1.10 eV."]}, "run_times": {"this_property": ["Our DFT code, r²SCAN single point with density of states, 2 runs (10 atoms, 432 k-points, 1,936-point k-mesh for the density of states): 19 to 21 s each on 16 vCPUs (AMD EPYC).", "Of these, the runs added for the analysis of the shells (methods run: r²SCAN) used 5.1 vCPU-minutes.", "Of these, the runs added for the analysis of the Fermi level (methods run: r²SCAN) used 5.6 vCPU-minutes.", "A calculation may also rest on runs that weren't added for it."]}}